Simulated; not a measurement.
{"formula": "BeSnCl4", "space_group": "Pmn2_1", "property": "effective masses", "method": {"name": "r²SCAN+rVV10 without spin–orbit coupling or phonons, as the bare bands' conductivity masses, averaged over each edge's carriers at 300 K", "program": "The DFT code and BoltzTraP2 26.3.1", "known_error": "In our tests against HSE06 with spin–orbit coupling, r²SCAN's mean masses were 8% off for the electrons of 12 semiconductors and 13% off for the holes of nine, which were mostly too light."}, "notes": ["A carrier's mass is the harmonic mean over directions.", "The distance to the next band is the least at one k-point, among the states within 0.1 eV of the edge.", "Spin–orbit coupling on its heavy atoms can change the masses markedly.", "Coordinates of k are in the reciprocal axes of the conventional cell.", "The remaining notes are on the crystal's structure and ground state.", "The gap of a halide in r²SCAN+rVV10 is typically 25 to 35% too narrow, by our tests.", "With spin–orbit coupling a gap in r²SCAN+rVV10 is usually too narrow, so it needn't be nearer the real one than the gap without."], "values": {"electron_mass_mₑ": 0.96, "electron_masses_by_direction_mₑ": {"along a": 0.44, "along c": 1.6, "along b": 4.0}, "electron_density_of_states_mass_mₑ": 4.4, "effective_density_of_conduction_states_at_300_K_per_cm3": 2.3e+20, "conduction_bottom_at": "zone-boundary point k = (0.5, 0.5, 0.5)", "distance_to_the_next_conduction_band_eV": 0.0, "hole_mass_mₑ": 1.0, "hole_masses_by_direction_mₑ": {"along b": 0.6, "along c": 1.3, "along a": 2.1}, "hole_density_of_states_mass_mₑ": 1.7, "effective_density_of_valence_states_at_300_K_per_cm3": 5.7e+19, "valence_top_at": "near k = (0.25, 0.5, 0)", "distance_to_the_next_valence_band_eV": 0.03}, "structure": {"cell": {"a": 8.635, "b": 5.89, "c": 5.973}, "sites": [["Be", "2a", 0, 0.174, 0], ["Sn", "2a", 0, 0.5973, 0.4233], ["Cl", "2a", 0, 0.2049, 0.6647], ["Cl", "2a", 0, 0.8362, 0.0286], ["Cl", "4b", 0.1841, 0.3254, 0.1583]], "relaxed_in": "r²SCAN+rVV10", "starting_structure": "a calculated one from the Alexandria database"}, "ground_state": {"method": "r²SCAN+rVV10", "program": "dft", "energy_above_hull_meV_per_atom": 41, "magnetic_order": "none"}, "notes_on_the_results": {"notes": ["Two bands meet at the conduction bottom, to within 5 meV."]}, "run_times": {"this_property": ["r²SCAN+rVV10 single point with band energies, 6 runs (12 atoms, 36 k-points): from 8 s (bands at 45 k-points) to 36 s (bands at 320 k-points) on 16 vCPUs (Intel Xeon), summing to 2.1 min.", "r²SCAN+rVV10 single point with band energies (12 atoms, 36 k-points, bands at 2 k-points): 11 s on 4 vCPUs (Intel Xeon).", "BoltzTraP2, band interpolation and Boltzmann transport (12 atoms, 4 bands, 782 irreducible k-points): 17 s on 4 vCPUs (Intel Xeon).", "Together these used 35 vCPU-minutes."]}}